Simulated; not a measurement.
{"formula": "InTaO4", "space_group": "P2/c", "property": "relaxed structure and ground state", "method": {"name": "vdW-DF-cx", "program": "VASP 6.6.1", "in_general": "The crystal is relaxed with density functional theory in VASP, a plane-wave PAW code, using vdW-DF-cx, a nonlocal van der Waals functional, with spin. DFT starts from a learned potential's guess (PET-MAD or PET-OMat) where that lies near the starting structure, and from the starting structure too where the guess goes far. A few collinear magnetic orders are tried wherever a moment survives, and the relaxation keeps the starting symmetry unless such an order lowers it. All this is at 0 K, for perfectly ordered crystals, without zero-point energy, spin–orbit coupling or a Hubbard U. VASP gives the energies, forces and stresses, and our own optimiser moves the atoms and the cell, with the stress corrected for the finite cutoff."}, "values": {"volume_Å3_per_atom": 12.12, "density_g_per_cm3": 8.21, "formation_energy_eV_per_atom": -2.454, "band_gap_eV": 3.65, "least_direct_gap_eV": 3.84, "magnetic_order": "none"}, "structure": {"cell": {"a": 4.843, "b": 5.811, "c": 5.171, "beta": 91.27}, "sites": [["In", "2e", 0, 0.1775, 0.25], ["Ta", "2f", 0.5, 0.6728, 0.25], ["O", "4g", 0.2412, 0.1188, 0.5988], ["O", "4g", 0.2845, 0.3985, 0.0632]], "relaxed_in": "vdW-DF-cx", "starting_structure": "a measured one from the Crystallography Open Database", "before_relaxation": {"space_group": "P2/c", "cell": {"a": 4.83, "b": 5.775, "c": 5.157, "beta": 91.43}, "sites": [["In", "2e", 0, 0.1784, 0.25], ["Ta", "2f", 0.5, 0.674, 0.25], ["O", "4g", 0.2398, 0.1191, 0.5986], ["O", "4g", 0.2848, 0.397, 0.0632]]}}, "measured": ["Measured at an unlisted temperature: a = 4.830 Å, b = 5.775 Å, c = 5.157 Å and β = 91.43° (Malingowski et al., Inorganic Chemistry, 2012; COD 4329321). The relaxed volume is 1.2% larger. In the measured cell, the relaxed fractional coordinates put every atom within 0.01 Å of its measured place."], "notes_on_the_results": {"notes": ["Relaxed InTaO₄: space group P2/c, 12 atoms in the primitive cell, 12.12 Å³ per atom, 8.21 g/cm³", "Neighbours: In has 6 O (2 at 2.13, 2 at 2.15 and 2 at 2.23 Å) [InO₆ octahedron, angles 79 to 106°]. Ta has 6 O (2 at 1.90, 2 at 1.99 and 2 at 2.13 Å) [TaO₆ octahedron, uneven bonds, angles 75 to 101°]. O1 has 1 Ta at 1.90 Å and 2 In at 2.15 and 2.23 Å. O2 has 2 Ta at 1.99 and 2.13 Å and 1 In at 2.13 Å. The shortest Ta–Ta distance is 3.27 Å, In–In 3.31 Å and In–Ta 3.61 Å.", "Formation energy: −2.454 eV per atom, from tetragonal In (space group I4/mmm), bcc Ta (space group Im-3m) and O₂ molecules.", "Magnetism: no moments survive from a start with parallel spins.", "Band gap (vdW-DF-cx): 3.65 eV, indirect, from a point near k = (0.33, 0, −0.25) to a point near k = (0.13, 0, 0.45). The least direct gap is 3.84 eV, at a point near k = (0.09, 0, 0.4). Here k is in the reciprocal axes of the conventional cell."]}, "run_times": {"this_calculation": ["VASP, vdW-DF-cx single point, 2 runs (12 atoms): 5.8 min (36 k-points, spin-polarised, light settings) and 6.0 min (150 k-points) on 16 vCPUs (Intel Xeon).", "The learned potential PET-OMat, finite-difference Hessian to precondition DFT's relaxation (12 atoms): 9 s on 4 vCPUs (AMD EPYC).", "VASP, vdW-DF-cx relaxation (12 atoms, 36 k-points, 3 steps): 8.6 min on 16 vCPUs (AMD EPYC).", "VASP, vdW-DF-cx single point with band energies (12 atoms, 72 k-points, bands at 208 k-points): 7.4 min on 16 vCPUs (Intel Xeon).", "Together these used 7.4 vCPU-hours."]}}